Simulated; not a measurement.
{"material": "amorphous SiO₂/largely crystalline HfO₂ with an oxide layer of 75% Sn and 25% Ge", "family": "dipole layers between amorphous silica and largely crystalline hafnia", "design": {"dopant": "Sn", "codopant": "Ge", "share": 25}, "added_cations_1e14_per_cm2": {"Ge": 1.81, "Sn": 5.44}, "method": "Learned potentials made this structure. NEP89 quenched the two films, and PET-MAD relaxed them, and then, with every mass set to 25 u, melted the middle of the stack at 5000 K, held it at 3200 K for 4.5 ps, cooled it to 1400 K in 9 ps and then to 100 K, and relaxed it. r²SCAN at 500 eV (PAW, Γ point, dipole correction) then relaxed it for up to 12 steps, towards 0.12 eV/Å. Atoms tagged 0 stayed where the potentials put them, and those tagged 2 moved as one body. The undoped stacks' and crystalline oxides' values were calculated beforehand in the DFT code, with the same PAW files. A threshold shift is the vacuum step of a blank, which is the same stack with a layer of HfO₂, less this stack's.", "check_against_measurements": "This method missed its check: for six elements, differences between mean shifts were 0.32 V off, where 0.25 was allowed and predicting no change gives 0.44. That supports a large change's direction, and not its size. The other quantities are unchecked. No measured shift was compared for Ge. No measured shift was compared for Sn.", "limits": "There is no silicon channel, gate metal or fixed charge, and the layer was put at the interface by hand. The potentials have no explicit long-range electrostatics. PET-MAD's energies favour large dipoles more than r²SCAN's do, so it probably exaggerates differences between layers. The slab's free faces can set its gap. The melt's height is fixed by an assumed volume for each oxide, which the added thickness mostly repeats.", "note": "This is one small glass. Its step scatters from glass to glass by 0.6 to 1.2 V, depending on the layer, so only the mean of many is a prediction. A state's shares are as the DFT code divides it among the atoms, and another division would give other shares.", "zero_of_the_shifts": "The blank only adds HfO₂ to HfO₂, which should shift nothing, yet its vacuum step lies 0.26 ± 0.05 V from that of the stack with no layer, for an unknown cause. So the zero of these shifts is unsure by about that much, and those from the blank were mostly more negative than the measured ones.", "threshold_shift_of_all_cells_V": {"mean": 0.03, "standard_error": 0.074, "cells": 123, "mean_from_the_stack_with_no_layer": 0.295}, "r2SCAN": {"vacuum_step_hafnia_less_silica_eV": -0.645, "slab_gap_eV": 2.808, "highest_filled_state_shares": {"Si": 0.0, "O": 0.95, "Hf": 0.05, "Ge": 0.0, "Sn": 0.0}, "lowest_empty_state_shares": {"Si": 0.04, "O": 0.59, "Hf": 0.03, "Ge": 0.02, "Sn": 0.32}, "threshold_shift_V": -0.751, "largest_force_left_eV_per_angstrom": 0.044, "dopants": {"Ge": {"effective_coordination_number": 4.28, "oxygen_bond_angstrom": 1.782, "share_of_its_oxygens_on_Si": 0.33, "share_of_its_oxygens_on_Hf": 0.56}, "Sn": {"effective_coordination_number": 4.87, "oxygen_bond_angstrom": 2.029, "share_of_its_oxygens_on_Si": 0.37, "share_of_its_oxygens_on_Hf": 0.59}}, "Si_O_Si_bridges": 41, "oxygens_on_one_Si": 14, "O_O_bonds": 0}, "structure_from_the_learned_potentials": {"cell_angstrom": [10.5, 10.5, 29.0], "elements": "Si O O Si O O O O O O O O O O Si O O O O Si O Si O Si O O O Si O O Si O Si Si O O O O O Si O O Si Si Si Si Si O O O O O O Si Si O O O Si Si Si Si O O O O O O Si Si O O O O Hf O O Hf Hf O O Hf O O O O O Hf Hf O O Hf Hf O O Hf O O O O O Hf O O O Hf Hf Hf O O Hf O O O Hf O O O O O O O O Hf O Hf Hf Hf Hf O O O O O O O O Hf Hf Hf Hf O O O Ge Ge Sn O O O O O O O Sn O O O O O Sn O O Sn O Sn Sn O", "tags": "100111110011010010000000101011011001100100010100000110010011110011111001221221222221111112221121211121212221121212221122112211212111221212221111111111111111111111111111", "positions_angstrom": [[6.26, 5.615, 9.617], [6.033, 1.217, 6.207], [3.886, 8.082, 8.523], [3.925, 2.76, 16.781], [0.511, 2.921, 11.211], [9.989, 7.253, 11.224], [10.38, 0.987, 9.22], [6.541, 4.108, 10.191], [4.447, 2.524, 7.934], [1.002, 2.716, 5.17], [10.419, 6.822, 15.908], [7.87, 2.276, 11.674], [8.086, 0.843, 7.893], [1.566, 7.689, 9.696], [3.244, 1.565, 8.463], [6.092, 9.52, 7.739], [2.386, 3.362, 12.954], [9.304, 9.105, 7.942], [6.905, 5.936, 5.936], [1.547, 9.244, 5.774], [5.449, 5.414, 8.186], [9.769, 4.477, 8.403], [0.288, 3.91, 7.303], [2.596, 6.413, 5.897], [5.905, 0.638, 12.214], [10.462, 9.365, 5.495], [8.481, 9.941, 10.253], [6.982, 0.121, 6.909], [3.219, 4.16, 17.261], [5.312, 6.258, 13.302], [2.14, 1.703, 5.785], [6.955, 2.045, 14.245], [5.899, 7.208, 12.106], [4.805, 9.402, 8.71], [7.857, 9.764, 5.841], [8.888, 3.378, 9.278], [3.699, 2.415, 15.193], [8.753, 5.523, 7.713], [1.642, 5.239, 5.299], [1.126, 4.107, 12.23], [5.622, 3.816, 6.034], [9.032, 7.354, 5.878], [8.516, 5.862, 6.149], [7.218, 1.322, 12.846], [4.952, 2.414, 6.383], [0.892, 1.484, 10.448], [9.152, 8.893, 6.307], [4.192, 6.049, 5.878], [2.104, 0.169, 5.233], [2.278, 7.878, 5.192], [9.487, 4.816, 5.288], [2.433, 1.735, 9.873], [0.718, 0.234, 11.47], [5.515, 5.344, 6.55], [2.284, 7.912, 8.274], [5.257, 9.588, 10.245], [2.138, 6.531, 7.452], [2.01, 1.713, 7.421], [9.13, 10.492, 8.857], [1.244, 6.979, 11.118], [9.078, 6.051, 10.502], [8.005, 3.546, 10.672], [3.814, 0.082, 8.301], [1.738, 9.137, 7.378], [1.904, 7.832, 12.278], [8.202, 0.018, 13.231], [5.425, 6.523, 10.695], [3.38, 10.438, 12.057], [4.864, 10.004, 11.762], [0.465, 4.179, 5.713], [3.65, 2.209, 5.436], [5.05, 8.566, 12.574], [7.382, 10.15, 23.763], [2.134, 3.138, 23.781], [7.3, 8.594, 19.695], [2.134, 10.143, 23.768], [4.577, 6.635, 23.83], [6.978, 7.448, 16.692], [6.006, 3.139, 22.289], [9.821, 3.142, 23.827], [7.381, 3.146, 23.757], [0.761, 10.144, 22.297], [9.823, 6.646, 23.82], [1.66, 6.58, 17.749], [2.555, 6.227, 15.4], [3.338, 1.439, 17.634], [10.121, 9.029, 13.468], [3.981, 4.598, 20.103], [7.174, 4.911, 19.296], [2.133, 6.646, 23.779], [4.577, 3.133, 23.824], [0.763, 3.145, 22.306], [10.146, 6.531, 18.323], [6.118, 10.119, 20.266], [10.146, 4.893, 22.011], [3.677, 6.139, 17.498], [2.17, 8.391, 21.817], [5.182, 5.136, 18.582], [8.49, 10.448, 19.351], [6.136, 0.788, 18.04], [7.418, 8.393, 21.812], [1.463, 8.12, 16.241], [10.144, 8.395, 22.005], [10.406, 4.668, 17.282], [2.173, 4.896, 21.824], [8.676, 8.394, 23.394], [3.426, 1.386, 23.402], [7.029, 1.412, 19.671], [7.567, 5.775, 17.478], [7.42, 4.901, 21.808], [2.112, 8.286, 19.563], [4.576, 10.136, 23.827], [8.163, 2.832, 18.757], [9.823, 10.144, 23.82], [8.673, 1.394, 23.391], [7.416, 1.394, 21.805], [3.376, 10.044, 19.399], [7.912, 8.331, 15.178], [10.145, 1.397, 22.007], [4.89, 1.387, 22.006], [3.24, 8.379, 17.423], [6.636, 6.692, 20.172], [4.895, 4.89, 22.014], [3.425, 8.385, 23.403], [3.361, 2.838, 19.92], [9.82, 10.259, 17.857], [8.673, 4.893, 23.394], [1.731, 9.803, 12.939], [6.007, 10.139, 22.294], [0.368, 1.426, 18.127], [3.356, 6.518, 19.599], [5.092, 6.877, 16.049], [2.17, 1.398, 21.817], [4.893, 8.387, 22.012], [6.037, 3.29, 20.198], [7.383, 6.645, 23.773], [5.553, 2.882, 16.752], [0.764, 6.644, 22.302], [6.012, 6.64, 22.3], [3.428, 4.887, 23.407], [2.125, 1.292, 19.555], [5.999, 8.503, 18.115], [9.216, 5.126, 19.453], [0.589, 6.971, 20.093], [2.16, 2.38, 14.412], [9.02, 9.65, 14.869], [10.082, 3.309, 18.681], [0.694, 8.79, 18.083], [7.714, 6.433, 9.7], [10.479, 9.598, 15.922], [2.697, 8.753, 14.64], [1.606, 5.41, 11.333], [8.657, 8.088, 18.168], [10.292, 5.512, 9.537], [0.724, 5.052, 15.392], [1.005, 10.133, 20.206], [1.547, 0.799, 14.183], [1.068, 3.135, 15.534], [5.248, 10.188, 15.846], [0.237, 4.778, 13.433], [4.507, 10.027, 17.721], [8.691, 4.81, 11.475], [0.793, 2.955, 20.161], [3.998, 7.272, 14.36], [8.377, 0.341, 16.198], [8.882, 9.013, 11.907], [6.469, 1.257, 16.018], [7.46, 7.632, 12.127]]}, "structure_after_r2SCAN": {"cell_angstrom": [10.5, 10.5, 29.0], "elements": "Si O O Si O O O O O O O O O O Si O O O O Si O Si O Si O O O Si O O Si O Si Si O O O O O Si O O Si Si Si Si Si O O O O O O Si Si O O O Si Si Si Si O O O O O O Si Si O O O O Hf O O Hf Hf O O Hf O O O O O Hf Hf O O Hf Hf O O Hf O O O O O Hf O O O Hf Hf Hf O O Hf O O O Hf O O O O O O O O Hf O Hf Hf Hf Hf O O O O O O O O Hf Hf Hf Hf O O O Ge Ge Sn O O O O O O O Sn O O O O O Sn O O Sn O Sn Sn O", "tags": "100111110011010010000000101011011001100100010100000110010011110011111001221221222221111112221121211121212221121212221122112211212111221212221111111111111111111111111111", "positions_angstrom": [[6.281, 5.628, 9.598], [6.033, 1.217, 6.207], [3.886, 8.082, 8.523], [4.175, 2.879, 16.619], [0.538, 2.951, 11.148], [10.037, 7.234, 11.223], [10.398, 1.001, 9.178], [6.549, 4.124, 10.177], [4.447, 2.524, 7.934], [1.002, 2.716, 5.17], [10.653, 6.916, 15.76], [7.92, 2.242, 11.549], [8.086, 0.843, 7.893], [1.541, 7.731, 9.678], [3.244, 1.565, 8.463], [6.092, 9.52, 7.739], [2.52, 3.367, 12.784], [9.304, 9.105, 7.942], [6.905, 5.936, 5.936], [1.547, 9.244, 5.774], [5.449, 5.414, 8.186], [9.769, 4.477, 8.403], [0.288, 3.91, 7.303], [2.596, 6.413, 5.897], [5.967, 0.649, 12.204], [10.462, 9.365, 5.495], [8.518, 9.955, 10.235], [6.982, 0.121, 6.909], [3.473, 4.275, 17.099], [5.442, 6.262, 13.219], [2.14, 1.703, 5.785], [7.138, 2.142, 14.121], [5.997, 7.228, 12.038], [4.805, 9.402, 8.71], [7.857, 9.764, 5.841], [8.887, 3.376, 9.244], [3.922, 2.525, 15.033], [8.753, 5.523, 7.713], [1.642, 5.239, 5.299], [1.239, 4.122, 12.122], [5.622, 3.816, 6.034], [9.032, 7.354, 5.878], [8.516, 5.862, 6.149], [7.312, 1.336, 12.763], [4.952, 2.414, 6.383], [0.904, 1.504, 10.408], [9.152, 8.893, 6.307], [4.192, 6.049, 5.878], [2.104, 0.169, 5.233], [2.278, 7.878, 5.192], [9.487, 4.816, 5.288], [2.449, 1.759, 9.863], [0.753, 0.251, 11.423], [5.515, 5.344, 6.55], [2.284, 7.912, 8.274], [5.34, 9.582, 10.214], [2.138, 6.531, 7.452], [2.01, 1.713, 7.421], [9.146, 10.503, 8.838], [1.289, 6.985, 11.095], [9.1, 6.05, 10.508], [8.017, 3.557, 10.632], [3.814, 0.082, 8.301], [1.738, 9.137, 7.378], [1.963, 7.845, 12.238], [8.305, 0.048, 13.146], [5.457, 6.576, 10.64], [3.447, 10.442, 11.925], [4.945, 10.022, 11.718], [0.465, 4.179, 5.713], [3.65, 2.209, 5.436], [5.153, 8.588, 12.539], [7.738, 10.276, 23.592], [2.49, 3.265, 23.61], [7.607, 8.716, 19.528], [2.491, 10.269, 23.598], [4.934, 6.762, 23.659], [7.249, 7.508, 16.566], [6.363, 3.265, 22.118], [10.178, 3.268, 23.656], [7.738, 3.272, 23.586], [1.118, 10.27, 22.126], [10.18, 6.772, 23.65], [1.915, 6.688, 17.604], [2.772, 6.306, 15.251], [3.613, 1.562, 17.486], [10.258, 9.091, 13.377], [4.263, 4.74, 19.982], [7.465, 5.015, 19.121], [2.49, 6.772, 23.608], [4.934, 3.26, 23.654], [1.12, 3.271, 22.135], [10.414, 6.62, 18.188], [6.438, 10.239, 20.099], [10.503, 5.019, 21.84], [3.937, 6.239, 17.365], [2.526, 8.517, 21.646], [5.458, 5.281, 18.436], [8.791, 10.546, 19.192], [6.4, 0.898, 17.892], [7.775, 8.519, 21.641], [1.686, 8.208, 16.106], [10.501, 8.521, 21.834], [10.687, 4.769, 17.133], [2.53, 5.022, 21.653], [9.033, 8.52, 23.223], [3.782, 1.512, 23.231], [7.336, 1.528, 19.51], [7.885, 5.837, 17.302], [7.776, 5.027, 21.637], [2.397, 8.418, 19.396], [4.933, 10.262, 23.656], [8.48, 2.888, 18.526], [10.179, 10.27, 23.649], [9.029, 1.52, 23.22], [7.773, 1.52, 21.634], [3.694, 10.149, 19.235], [8.113, 8.434, 15.059], [10.502, 1.523, 21.836], [5.247, 1.513, 21.835], [3.499, 8.48, 17.258], [6.971, 6.803, 19.992], [5.252, 5.016, 21.843], [3.782, 8.512, 23.232], [3.701, 2.968, 19.78], [10.121, 10.389, 17.717], [9.03, 5.019, 23.223], [1.828, 9.838, 12.87], [6.364, 10.266, 22.124], [0.68, 1.546, 17.957], [3.619, 6.642, 19.435], [5.344, 6.983, 15.919], [2.526, 1.524, 21.646], [5.25, 8.513, 21.841], [6.385, 3.402, 20.02], [7.74, 6.771, 23.602], [5.8, 3.018, 16.59], [1.121, 6.77, 22.131], [6.369, 6.766, 22.129], [3.785, 5.013, 23.236], [2.46, 1.424, 19.385], [6.284, 8.612, 17.956], [9.515, 5.191, 19.304], [0.878, 7.095, 19.933], [2.369, 2.442, 14.285], [9.214, 9.757, 14.78], [10.386, 3.4, 18.516], [0.971, 8.914, 17.934], [7.744, 6.425, 9.688], [10.701, 9.685, 15.783], [2.898, 8.846, 14.512], [1.703, 5.423, 11.214], [8.929, 8.168, 18.001], [10.302, 5.5, 9.534], [0.942, 5.141, 15.249], [1.326, 10.273, 20.03], [1.735, 0.865, 14.086], [1.29, 3.229, 15.392], [5.478, 10.322, 15.68], [0.383, 4.826, 13.326], [4.794, 10.107, 17.556], [8.7, 4.802, 11.465], [1.132, 3.084, 19.977], [4.206, 7.362, 14.276], [8.63, 0.484, 16.055], [8.975, 9.033, 11.866], [6.712, 1.38, 15.905], [7.549, 7.661, 12.047]]}, "run_times": ["melt and quench of 2 cells with the learned potential PET-MAD, 64 runs (168 atoms): 3,478 to 8,667 s each on 4 vCPUs (AMD EPYC).", "r²SCAN relaxation, 128 runs (168 atoms): 98 to 833 s each on 16 vCPUs (AMD EPYC, Intel Xeon).", "HSE06 single point, 4 runs (168 atoms): 520 to 907 s each on 16 vCPUs (AMD EPYC, Intel Xeon)."]}